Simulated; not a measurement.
{"formula": "Cs4Mn3F10", "space_group": "I4/mmm", "property": "electric field gradients and quadrupole couplings", "method": {"name": "r²SCAN+U (U = 1.7 eV on Mn)", "program": "dft", "known_error": "In our tests on 74 crystals, none a known magnet or with a U, 83 quadrupole couplings lay typically 10% from the measured ones, but small ones can be far off, and in four salts with nearly degenerate d orbitals Fe's Mössbauer splittings were mostly 1.6 to 3 times too large."}, "notes": ["The gradients are for atoms at rest. Vzz is the tensor's principal value of largest size. A coupling is the size of eQVzz/h, for the isotope's tabulated quadrupole moment Q (Stone, IAEA, INDC(NDS)-0833, 2021). A site's number counts its element's sites in the structure's order.", "The gradients are those of the magnetic state, whose order, uneven filling of the orbitals or slight distortion can give a site a gradient or an asymmetry that the structure's symmetry forbids. Where it makes a site's atoms differ, the largest is given. An NQR line leaves out the hyperfine field of that order, which would split it.", "The remaining notes are on the crystal's structure and ground state.", "In our tests on five chlorides and bromides, the gap in r²SCAN with a U was up to 1.5 eV too narrow. We have tested no fluoride, whose gap may be several eV too narrow.", "r²SCAN+U can choose the wrong magnetic order, or give one to a crystal that really has none."], "structure": {"cell": {"a": 4.336, "c": 32.035}, "sites": [["Cs", "4e", 0, 0, 0.2966], ["Cs", "4e", 0, 0, 0.4323], ["Mn", "2a", 0, 0, 0], ["Mn", "4e", 0, 0, 0.1352], ["F", "4c", 0, 0.5, 0], ["F", "4e", 0, 0, 0.0675], ["F", "4e", 0, 0, 0.2005], ["F", "8g", 0, 0.5, 0.1358]], "relaxed_in": "r²SCAN+U (U = 1.7 eV on Mn)", "starting_structure": "a calculated one from the Alexandria database"}, "values": {"sites": {"Cs1": {"Vzz_1e21_V_per_m2": 0.42, "asymmetry": 0.0, "isotope": "133Cs", "quadrupole_coupling_size_MHz": 0.035, "highest_NQR_line_MHz": 0.007}, "Cs2": {"Vzz_1e21_V_per_m2": 0.094, "asymmetry": 0.0, "isotope": "133Cs", "quadrupole_coupling_size_MHz": 0.0078, "highest_NQR_line_MHz": 0.0017}, "Mn1": {"Vzz_1e21_V_per_m2": -0.176, "asymmetry": 0.0, "Vzz_axis": "along c (towards a neighbouring F)", "isotope": "55Mn", "quadrupole_coupling_size_MHz": 1.4, "highest_NQR_line_MHz": 0.42}, "Mn2": {"Vzz_1e21_V_per_m2": -1.6, "asymmetry": 0.0, "Vzz_axis": "along c (towards a neighbouring F)", "isotope": "55Mn", "quadrupole_coupling_size_MHz": 12.8, "highest_NQR_line_MHz": 3.84}, "F1": {"Vzz_1e21_V_per_m2": 7.39, "asymmetry": 0.0}, "F2": {"Vzz_1e21_V_per_m2": 7.37, "asymmetry": 0.0}, "F3": {"Vzz_1e21_V_per_m2": 3.88, "asymmetry": 0.0}, "F4": {"Vzz_1e21_V_per_m2": 6.85, "asymmetry": 0.02}}}, "ground_state": {"method": "r²SCAN+U", "program": "dft", "energy_above_hull_meV_per_atom": 1, "magnetic_order": "antiferromagnetic"}, "notes_on_the_results": {"notes": ["By Löwdin's projections, Mn1's d orbitals hold 5.18 electrons, and dxy + dx²−y² − (dxz + dyz)/2 − dz² is 0.00, with z along the axis of Vzz; Mn2's d orbitals hold 5.19 electrons, and dxy + dx²−y² − (dxz + dyz)/2 − dz² is −0.01, with z along the axis of Vzz. These counts move charge from anions to cations, so they compare only between sites with like neighbours, and to about 0.03 electron. A positive imbalance makes Vzz more positive, but uneven p orbitals, which aren't counted, often outweigh it."]}, "run_times": {"this_property": ["r²SCAN+U single point with electric field gradients (34 atoms, 72 k-points, spin-polarised): 2.2 min on 16 vCPUs (Intel Xeon).", "r²SCAN+U single point (34 atoms, 72 k-points, spin-polarised): 1.9 min on 16 vCPUs (Intel Xeon).", "Together these used 66 vCPU-minutes."]}}